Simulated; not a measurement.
{"formula": "C2H2Cl2Cu2N3", "space_group": "Pnna", "property": "refractive index and optical absorption", "method": {"name": "r²SCAN+rVV10 by independent particles, moved to HSE06's gap, without excitons, local fields, phonons or spin–orbit coupling", "program": "dft", "known_error": "We have no test on magnets, and in our tests on 54 other crystals with direct gaps over 1.2 eV, it missed the refractive index measured below the gap by 3% on average."}, "notes": ["The onsets share the error of HSE06's gap. In our tests on 44 magnetic insulators of 3d metals, HSE06 missed the measured gap, mostly an edge of absorption, by 0.7 eV on average, and was usually too wide.", "Coordinates of k are in the reciprocal axes of the conventional cell.", "The remaining notes are on the crystal's structure and ground state.", "r²SCAN binds monovalent Cu in halides too weakly against divalent Cu and the metal, by 0.3 to 0.5 eV for each Cu atom in our tests against measurement. So it makes the real CuCl, CuBr and CuI unstable, and halides with less Cu too stable.", "Without a U, the gap in r²SCAN+rVV10 of a compound with moments on an open d shell can be several times too narrow.", "r²SCAN+rVV10 can choose the wrong magnetic order, or give one to a crystal that really has none."], "caution": "Some of these results are doubtful; see the notes after them.", "structure": {"cell": {"a": 6.747, "b": 6.928, "c": 12.105}, "sites": [["Cu", "4a", 0, 0, 0], ["Cu", "4c", 0.25, 0, 0.4668], ["C", "8e", 0.0932, 0.0089, 0.2399], ["N", "4c", 0.25, 0, 0.3087], ["N", "8e", 0.1494, 0.0055, 0.1354], ["H", "8e", 0.0591, 0.5174, 0.7663], ["Cl", "8e", 0.2111, 0.2491, 0.9217]], "relaxed_in": "r²SCAN+rVV10", "starting_structure": "a measured one from the Crystallography Open Database"}, "values": {"refractive_index_at_long_wavelengths": 2.22, "electronic_permittivity": 4.95, "refractive_index_at_589_nm": 1.76, "refractive_index_at_589_nm_by_polarisation": {"along a": 1.89, "along b": 2.01, "along c": 1.4}, "birefringence_at_long_wavelengths": 0.368, "birefringence_at_589_nm": 0.611, "abbe_number": null, "onset_of_direct_absorption_at_1_per_μm_eV": 1.71, "onset_above_band_gap_eV": 0.06, "onset_of_direct_absorption_at_10_per_μm_eV": 1.75, "direct_absorption_at_589_nm_per_μm": 48, "efficiency_of_an_ideal_solar_cell_0.5_μm_thick_by_direct_absorption_percent": 26.9}, "ground_state": {"method": "r²SCAN+rVV10", "program": "dft", "energy_above_hull_meV_per_atom": 143, "magnetic_order": "ferromagnetic", "kind_of_order_is_decided_in_this_method": false}, "notes_on_the_results": {"notes": ["Every transition is moved up by 1.30 eV, which makes the least direct gap 1.71 eV, as in HSE06. The band gap in HSE06 is 1.64 eV, and without phonons nothing is absorbed between the two.", "The transition across r²SCAN+rVV10's least direct gap, at a point near k = (0.31, 0, 0), is weak: its Kane energy 2|p|²/m is 0.12 eV, as a mean over polarisations (0.00 along a, 0.29 along b and 0.07 along c). That is summed over the 2 transitions within about 0.03 eV of the lowest. No transition at that point up to 3.0 eV higher has a mean Kane energy of 1 eV. But absorption is strong just above that gap, so the transition across the least direct gap doesn't describe the edge.", "The polarisations' onsets lie close together: their spread, from where one reaches 1 per μm to where all do, is 0.04 eV.", "Up to 9 eV, the mean ε₂, smoothed by 0.1 eV, has 5 peaks, of which the lowest in energy and the most prominent are 10 at 2.0 eV, 1.4 at 2.7 eV, 3.8 at 6.6 eV and 2.8 at 7.7 eV.", "Light of 589 nm lies above the direct gap, so the index there is the real part of a complex one, which we haven't tested and which can change fast with the wavelength. The mean index doesn't rise from 656 nm to 486, where it is 3.23 and 1.51, so it has no Abbe number.", "The mean indices, the absorption, its onsets and the efficiency are from n and k averaged over the three principal polarisations, whose permittivities are the eigenvalues of the complex tensor. The electronic permittivity is the mean of those eigenvalues in the static limit, and so needn't be the mean index squared. At 589 nm the three polarisations have indices of 1.40, 1.89 and 2.01, and coefficients 4πk/λ of 30, 25 and 89 per μm. Where the polarisations differ much, a real film or powder can be far from their mean, depending on its grains' size and orientation. Strong transitions at lower photon energies push at least one polarisation's ε₁ near or below zero there. Local fields and those transitions' lifetimes would move and weaken that resonance, so the values at this wavelength are only rough.", "Sunlight (AM1.5G) offers 24.2 mA/cm² above the band gap of 1.64 eV, of which a film 500 nm thick on a mirror, with no reflection at its front, absorbs 21.8 by direct transitions. With only the radiative loss of a perfect absorber with that gap, a film's efficiency would be 26.9%. That is as uncertain as the absorption near the edge.", "The shift exceeds the gap that it corrects, so the strength of the absorption near the edge is uncertain. Where that absorption is strong, the index is uncertain too, even at long wavelengths. In a magnet one shift for all transitions is crude, and those within an ion's own shell, which colour many such crystals, are missing. Local fields, which are strong in a molecule or a molecular ion, would lower the index most along its bonds, and can halve the birefringence.", "The remaining notes are on the crystal's structure and ground state.", "The magnetic order is undecided, since the lowest states are too close to rank with confidence."]}, "run_times": {"this_property": ["HSE06 single point with band energies (44 atoms, 18 k-points, bands at 7 k-points, spin-polarised): 61 s on 32 vCPUs (AMD EPYC).", "r²SCAN+rVV10 single point with independent-particle optics (44 atoms, 64 k-points, 281 bands, k·p interpolation between the k-points, spin-polarised): 2.8 min on 16 vCPUs (Intel Xeon).", "r²SCAN+rVV10 single point with independent-particle optics (44 atoms, 64 k-points, 1 k-point for the optics, 50 empty bands, spin-polarised): 2.3 min on 16 vCPUs (Intel Xeon).", "Together these used 1.9 vCPU-hours."]}}